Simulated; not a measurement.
{"formula": "LaZn5", "space_group": "P6/mmm", "property": "relaxed structure and formation energy", "method": {"name": "r²SCAN", "program": "dft", "known_error": "On alloys and other crystals with few anions or none in our tests, it missed measured formation enthalpies by 0.05 eV per atom and volumes by 1.5% on average."}, "notes": ["A learned potential took the relaxation's first steps, and DFT finished it. No distortion of lower symmetry was looked for, except any that an order of spins or orbitals brings, so the crystal may be unstable against one.", "The hull is built from a list of measured and predicted phases of these elements, in the same method. Most of those were relaxed by a learned potential and then loosely by DFT, which in a few left the potential's cell as it was.", "The states at the Fermi level are averaged over about 0.1 eV.", "A label such as Zn1 counts that element's sites, in the structure's order.", "The formation energy is relative to double hcp La and hcp Zn."], "caution": "Some of these results are doubtful; see the notes after them.", "values": {"formation_energy_eV_per_atom": -0.347, "energy_above_hull_meV_per_atom": 1, "cohesive_energy_eV_per_atom": 2.23, "band_gap_eV": 0.0, "states_at_fermi_level_per_eV_per_atom": 0.34, "unenhanced_sommerfeld_coefficient_mJ_per_K2_per_mol_of_atoms": 0.81, "density_g_per_cm3": 7.22, "volume_Å3_per_atom": 17.85, "magnetic_order": "none", "dimensions_of_bonding": 3, "is_polar": false, "nearest_neighbours_Å": {"Zn–Zn": 2.62, "La–Zn": 3.13}, "neighbours": {"La": "18 Zn (6 at 3.13 and 12 at 3.43 Å)", "Zn1": "9 Zn (6 at 2.62 and 3 at 3.13 Å) and 3 La at 3.13 Å", "Zn2": "8 Zn (4 at 2.62 and 4 at 2.71 Å) and 4 La at 3.43 Å [icosahedron]"}, "lowest_mixture_of_other_formulas": [{"formula": "LaZn4", "space_group": "Cmcm", "share_of_atoms": 0.583, "formation_energy_eV_per_atom": -0.372, "structure_is_from": "the Materials Project"}, {"formula": "La3Zn22", "space_group": "I4_1/amd", "share_of_atoms": 0.417, "formation_energy_eV_per_atom": -0.314, "structure_is_from": "the Materials Project"}], "energy_above_that_mixture_meV_per_atom": 1}, "measured": ["Measured at an unlisted temperature: a = 5.465 Å and c = 4.257 Å (Oshchapovsky et al., Acta Crystallographica E, 2011; COD 2233312). The relaxed volume is 2.8% smaller.", "The measured enthalpy of formation is −0.325 ± 0.039 eV per atom, at 298 K, by solution calorimetry in tin, taken here to be of the form with space group P6/mmm (quoted by Berche et al., The Open Thermodynamics Journal, 2009).", "A measured enthalpy of formation is usually for about 298 K, and from the elements in their standard states. It includes zero-point motion and the heat that the compound and its elements take up from 0 K, which a calculated formation energy leaves out.", "Measured: formation enthalpy -188 kJ/mol (give or take 0.039, at 298 K, by solution calorimetry in tin).", "Measured: volume 18.36 Å³/atom (296 K, diffraction)."], "structure": {"cell": {"a": 5.423, "c": 4.204}, "sites": [["La", "1a", 0, 0, 0], ["Zn", "2c", "1/3", "2/3", 0], ["Zn", "3g", 0.5, 0, 0.5]], "relaxed_in": "r²SCAN", "before_relaxation": {"source": "a measured one from the Crystallography Open Database", "space_group": "P6/mmm", "cell": {"a": 5.465, "c": 4.257}, "sites": [["La", "1a", 0, 0, 0], ["Zn", "2c", "1/3", "2/3", 0], ["Zn", "3g", 0.5, 0, 0.5]]}}, "notes_on_the_results": {"notes": ["Learned potentials relaxed some other structures of this formula and put them higher, and DFT didn't calculate them, so one may still be lower. The nearest is in space group P6_3/mmc, and is estimated to lie about 30 meV per atom higher.", "The relaxed crystal is itself among the listed phases, one from the Materials Project, and the Materials Project or the COD lists a sample in its space group.", "No lower state came from starting with parallel or opposed spins."]}, "run_times": {"relaxation_and_ground_state": ["r²SCAN single point, 10 runs: from 4 s (6 atoms, 441 k-points, light settings) to 18 s (12 atoms, 245 k-points, spin-polarised, light settings) on 4 vCPUs, summing to 99 s.", "r²SCAN single point, 2 runs (12 atoms, spin-polarised, light settings): 13 s (216 k-points) and 15 s (240 k-points) on 16 vCPUs (AMD EPYC).", "r²SCAN relaxation (6 atoms, 441 k-points, 5 steps): 21 s on 4 vCPUs (AMD EPYC).", "r²SCAN single point with band energies (6 atoms, 640 k-points, bands at 171 k-points): 12 s on 4 vCPUs (Intel Xeon).", "Together these used 16 vCPU-minutes."]}}